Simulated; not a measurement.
{"formula": "SrCaCrF7", "space_group": "Pnma", "property": "infrared spectrum", "method": {"name": "r²SCAN+U (U = 1 eV on Cr), from the harmonic vibrations at Γ and the Born charges, with those charges from Berry phases, and with the electronic permittivity in HSE06", "program": "dft", "known_error": "In our tests of r²SCAN on 200 measured infrared and Raman lines of 41 crystals, half of the frequencies were within 1.6% and nine in ten within 7%, soft ones worst, but no intensity was compared with a measurement; none of those tests was on a magnet."}, "notes": ["In our tests HSE06's electronic permittivity was 5% below the measured one in MnO, and 7 to 25% below PBEsol+U's in four oxides.", "By symmetry, the optical modes are 18Ag + 12B1g + 18B2g + 12B3g, seen in Raman spectra alone; 17B1u + 11B2u + 17B3u, seen in infrared spectra alone; and 12Au, seen in neither.", "Only a few kinds of bond are examined in naming a mode's motion, so it may also stretch others.", "The lines are at their harmonic, transverse frequencies. Stability away from Γ wasn't calculated. Intensities are areas, averaged over directions and for a mole of the formula as it's written. A relative one has the largest as 100, and is null where symmetry forbids the line. Brackets give the direction of the field that is absorbed. Only the main shares of the kinetic energy are given.", "The remaining notes are on the crystal's structure and ground state.", "In our tests on five chlorides and bromides, the gap in r²SCAN with a U was up to 1.5 eV too narrow. We have tested no fluoride, whose gap may be several eV too narrow.", "r²SCAN+U can choose the wrong magnetic order, or give one to a crystal that really has none."], "caution": "The crystal's structure or ground state is in some doubt; see the notes after the results.", "structure": {"cell": {"a": 7.936, "b": 7.298, "c": 9.847}, "sites": [["Sr", "4c", 0.1967, 0.25, 0.1087], ["Ca", "4c", 0.3791, 0.25, 0.7562], ["Cr", "4c", 0.1833, 0.25, 0.4445], ["F", "4c", 0.1237, 0.25, 0.8606], ["F", "4c", 0.3927, 0.25, 0.3554], ["F", "4c", 0.4625, 0.25, 0.9769], ["F", "8d", 0.1152, 0.065, 0.3172], ["F", "8d", 0.2396, 0.5769, 0.0775]], "relaxed_in": "r²SCAN+U (U = 1 eV on Cr)", "starting_structure": "a calculated one from the Materials Project"}, "values": {"infrared_active_lines": 45, "strongest_line_cm-1": 491, "its_intensity_km_per_mol": 546, "total_intensity_km_per_mol": 2794, "highest_polar_longitudinal_frequency_cm-1": 636, "lines": [{"frequency_cm-1": 52, "symmetry": "B3g", "relative_intensity": null, "raman_active": true, "kinetic_energy": "F 53%, Sr 22%"}, {"frequency_cm-1": 58, "symmetry": "Ag", "relative_intensity": null, "raman_active": true, "kinetic_energy": "Sr 38%, F 35%, Cr 15%"}, {"frequency_cm-1": 60, "symmetry": "Au", "relative_intensity": null, "raman_active": false, "kinetic_energy": "F 86%", "motion": "turns CrF₆ groups"}, {"frequency_cm-1": 67, "symmetry": "B1u (∥ c)", "relative_intensity": 0, "raman_active": false, "kinetic_energy": "Sr 57%, F 28%, Cr 15%"}, {"frequency_cm-1": 68, "symmetry": "B3g", "relative_intensity": null, "raman_active": true, "kinetic_energy": "F 79%", "motion": "turns CrF₆ groups"}, {"frequency_cm-1": 69, "symmetry": "B2g", "relative_intensity": null, "raman_active": true, "kinetic_energy": "F 84%"}, {"frequency_cm-1": 72, "symmetry": "B2g", "relative_intensity": null, "raman_active": true, "kinetic_energy": "Sr 66%, F 17%"}, {"frequency_cm-1": 75, "symmetry": "B1g", "relative_intensity": null, "raman_active": true, "kinetic_energy": "F 79%, Sr 18%", "motion": "turns CrF₆ groups"}, {"frequency_cm-1": 85, "symmetry": "Ag", "relative_intensity": null, "raman_active": true, "kinetic_energy": "F 57%, Sr 31%"}, {"frequency_cm-1": 91, "symmetry": "B1u (∥ c)", "relative_intensity": 7, "raman_active": false, "kinetic_energy": "F 85%", "motion": "turns CrF₆ groups"}, {"frequency_cm-1": 91, "symmetry": "Au", "relative_intensity": null, "raman_active": false, "kinetic_energy": "Sr 47%, F 41%"}, {"frequency_cm-1": 95, "symmetry": "B1g", "relative_intensity": null, "raman_active": true, "kinetic_energy": "F 47%, Sr 32%, Ca 18%"}, {"frequency_cm-1": 102, "symmetry": "B3u (∥ a)", "relative_intensity": 4, "raman_active": false, "kinetic_energy": "Sr 71%, F 15%"}, {"frequency_cm-1": 102, "symmetry": "B3u (∥ a)", "relative_intensity": 0, "raman_active": false, "kinetic_energy": "F 89%", "motion": "turns CrF₆ groups"}, {"frequency_cm-1": 105, "symmetry": "B2g", "relative_intensity": null, "raman_active": true, "kinetic_energy": "F 42%, Sr 38%"}, {"frequency_cm-1": 107, "symmetry": "B1g", "relative_intensity": null, "raman_active": true, "kinetic_energy": "F 68%, Cr 17%"}, {"frequency_cm-1": 109, "symmetry": "B2u (∥ b)", "relative_intensity": 0, "raman_active": false, "kinetic_energy": "F 98%", "motion": "turns CrF₆ groups"}, {"frequency_cm-1": 113, "symmetry": "Au", "relative_intensity": null, "raman_active": false, "kinetic_energy": "F 56%, Cr 22%, Ca 21%", "motion": "shifts CrF₆ groups"}, {"frequency_cm-1": 114, "symmetry": "Ag", "relative_intensity": null, "raman_active": true, "kinetic_energy": "F 47%, Sr 34%, Ca 15%"}, {"frequency_cm-1": 123, "symmetry": "Ag", "relative_intensity": null, "raman_active": true, "kinetic_energy": "Ca 40%, F 33%, Sr 25%"}, {"frequency_cm-1": 131, "symmetry": "B3u (∥ a)", "relative_intensity": 2, "raman_active": false, "kinetic_energy": "Sr 37%, Ca 36%, F 23%"}, {"frequency_cm-1": 133, "symmetry": "Ag", "relative_intensity": null, "raman_active": true, "kinetic_energy": "F 38%, Sr 28%, Cr 17%"}, {"frequency_cm-1": 138, "symmetry": "B2u (∥ b)", "relative_intensity": 2, "raman_active": false, "kinetic_energy": "F 89%"}, {"frequency_cm-1": 141, "symmetry": "Au", "relative_intensity": null, "raman_active": false, "kinetic_energy": "F 98%"}, {"frequency_cm-1": 141, "symmetry": "B1u (∥ c)", "relative_intensity": 1, "raman_active": false, "kinetic_energy": "F 60%, Sr 25%"}, {"frequency_cm-1": 147, "symmetry": "B2g", "relative_intensity": null, "raman_active": true, "kinetic_energy": "F 53%, Sr 33%"}, {"frequency_cm-1": 148, "symmetry": "B3g", "relative_intensity": null, "raman_active": true, "kinetic_energy": "F 83%"}, {"frequency_cm-1": 148, "symmetry": "B3u (∥ a)", "relative_intensity": 6, "raman_active": false, "kinetic_energy": "F 37%, Ca 29%, Sr 26%"}, {"frequency_cm-1": 150, "symmetry": "B3g", "relative_intensity": null, "raman_active": true, "kinetic_energy": "F 87%"}, {"frequency_cm-1": 157, "symmetry": "B2u (∥ b)", "relative_intensity": 19, "raman_active": false, "kinetic_energy": "F 62%, Sr 32%"}, {"frequency_cm-1": 159, "symmetry": "B1g", "relative_intensity": null, "raman_active": true, "kinetic_energy": "F 75%, Cr 21%"}, {"frequency_cm-1": 176, "symmetry": "B1u (∥ c)", "relative_intensity": 5, "raman_active": false, "kinetic_energy": "Sr 49%, F 30%"}, {"frequency_cm-1": 176, "symmetry": "B3g", "relative_intensity": null, "raman_active": true, "kinetic_energy": "F 93%", "motion": "bends CrF₆ groups"}, {"frequency_cm-1": 181, "symmetry": "B2u (∥ b)", "relative_intensity": 10, "raman_active": false, "kinetic_energy": "F 83%, Ca 16%", "motion": "bends CrF₆ groups"}, {"frequency_cm-1": 185, "symmetry": "Ag", "relative_intensity": null, "raman_active": true, "kinetic_energy": "F 72%"}, {"frequency_cm-1": 188, "symmetry": "Au", "relative_intensity": null, "raman_active": false, "kinetic_energy": "F 85%", "motion": "bends CrF₆ groups"}, {"frequency_cm-1": 188, "symmetry": "B1g", "relative_intensity": null, "raman_active": true, "kinetic_energy": "F 81%", "motion": "bends CrF₆ groups"}, {"frequency_cm-1": 191, "symmetry": "B3u (∥ a)", "relative_intensity": 10, "raman_active": false, "kinetic_energy": "F 59%, Cr 23%", "motion": "shifts CrF₆ groups"}, {"frequency_cm-1": 194, "symmetry": "B1g", "relative_intensity": null, "raman_active": true, "kinetic_energy": "F 86%", "motion": "bends CrF₆ groups"}, {"frequency_cm-1": 195, "symmetry": "B3g", "relative_intensity": null, "raman_active": true, "kinetic_energy": "Ca 36%, Sr 32%, F 31%"}, {"frequency_cm-1": 196, "symmetry": "B2g", "relative_intensity": null, "raman_active": true, "kinetic_energy": "F 36%, Sr 24%, Cr 20%"}, {"frequency_cm-1": 203, "symmetry": "Au", "relative_intensity": null, "raman_active": false, "kinetic_energy": "F 51%, Ca 35%"}, {"frequency_cm-1": 204, "symmetry": "B2g", "relative_intensity": null, "raman_active": true, "kinetic_energy": "F 63%, Ca 19%"}, {"frequency_cm-1": 205, "symmetry": "B1u (∥ c)", "relative_intensity": 6, "raman_active": false, "kinetic_energy": "F 61%, Ca 19%, Sr 18%"}, {"frequency_cm-1": 210, "symmetry": "Ag", "relative_intensity": null, "raman_active": true, "kinetic_energy": "F 44%, Ca 29%, Sr 27%"}, {"frequency_cm-1": 213, "symmetry": "B2u (∥ b)", "relative_intensity": 0, "raman_active": false, "kinetic_energy": "F 75%, Sr 18%"}, {"frequency_cm-1": 214, "symmetry": "B3g", "relative_intensity": null, "raman_active": true, "kinetic_energy": "F 69%, Ca 24%"}, {"frequency_cm-1": 221, "symmetry": "B1g", "relative_intensity": null, "raman_active": true, "kinetic_energy": "F 67%, Ca 32%"}, {"frequency_cm-1": 226, "symmetry": "B3u (∥ a)", "relative_intensity": 7, "raman_active": false, "kinetic_energy": "F 79%", "motion": "bends CrF₆ groups"}, {"frequency_cm-1": 228, "symmetry": "B2u (∥ b)", "relative_intensity": 6, "raman_active": false, "kinetic_energy": "F 53%, Ca 28%"}, {"frequency_cm-1": 232, "symmetry": "Ag", "relative_intensity": null, "raman_active": true, "kinetic_energy": "F 79%, Ca 18%"}, {"frequency_cm-1": 233, "symmetry": "B3u (∥ a)", "relative_intensity": 6, "raman_active": false, "kinetic_energy": "F 58%, Ca 39%"}, {"frequency_cm-1": 236, "symmetry": "Au", "relative_intensity": null, "raman_active": false, "kinetic_energy": "F 75%, Ca 16%", "motion": "turns CrF₆ groups"}, {"frequency_cm-1": 239, "symmetry": "Au", "relative_intensity": null, "raman_active": false, "kinetic_energy": "F 78%", "motion": "bends CrF₆ groups"}, {"frequency_cm-1": 240, "symmetry": "B2u (∥ b)", "relative_intensity": 7, "raman_active": false, "kinetic_energy": "F 75%, Ca 18%"}, {"frequency_cm-1": 241, "symmetry": "B2g", "relative_intensity": null, "raman_active": true, "kinetic_energy": "F 85%", "motion": "bends CrF₆ groups"}, {"frequency_cm-1": 242, "symmetry": "B1g", "relative_intensity": null, "raman_active": true, "kinetic_energy": "F 79%, Sr 20%"}, {"frequency_cm-1": 245, "symmetry": "B1u (∥ c)", "relative_intensity": 0, "raman_active": false, "kinetic_energy": "F 84%", "motion": "bends CrF₆ groups"}, {"frequency_cm-1": 251, "symmetry": "B2g", "relative_intensity": null, "raman_active": true, "kinetic_energy": "F 56%, Ca 32%"}, {"frequency_cm-1": 253, "symmetry": "B3g", "relative_intensity": null, "raman_active": true, "kinetic_energy": "F 61%, Ca 18%"}, {"frequency_cm-1": 256, "symmetry": "B3u (∥ a)", "relative_intensity": 0, "raman_active": false, "kinetic_energy": "F 90%"}, {"frequency_cm-1": 259, "symmetry": "Au", "relative_intensity": null, "raman_active": false, "kinetic_energy": "F 93%", "motion": "bends CrF₆ groups"}, {"frequency_cm-1": 262, "symmetry": "Ag", "relative_intensity": null, "raman_active": true, "kinetic_energy": "F 90%"}, {"frequency_cm-1": 264, "symmetry": "B1g", "relative_intensity": null, "raman_active": true, "kinetic_energy": "F 81%", "motion": "bends CrF₆ groups"}, {"frequency_cm-1": 265, "symmetry": "B2u (∥ b)", "relative_intensity": 7, "raman_active": false, "kinetic_energy": "F 76%", "motion": "bends CrF₆ groups"}, {"frequency_cm-1": 270, "symmetry": "B1u (∥ c)", "relative_intensity": 32, "raman_active": false, "kinetic_energy": "F 60%, Ca 36%"}, {"frequency_cm-1": 271, "symmetry": "B2g", "relative_intensity": null, "raman_active": true, "kinetic_energy": "F 74%, Ca 16%", "motion": "bends CrF₆ groups"}, {"frequency_cm-1": 273, "symmetry": "B3g", "relative_intensity": null, "raman_active": true, "kinetic_energy": "F 97%", "motion": "bends CrF₆ groups"}, {"frequency_cm-1": 278, "symmetry": "B2u (∥ b)", "relative_intensity": 10, "raman_active": false, "kinetic_energy": "F 92%", "motion": "bends CrF₆ groups"}, {"frequency_cm-1": 280, "symmetry": "B1u (∥ c)", "relative_intensity": 21, "raman_active": false, "kinetic_energy": "F 67%, Ca 22%", "motion": "bends CrF₆ groups"}, {"frequency_cm-1": 285, "symmetry": "Ag", "relative_intensity": null, "raman_active": true, "kinetic_energy": "F 89%", "motion": "bends CrF₆ groups"}, {"frequency_cm-1": 292, "symmetry": "B1u (∥ c)", "relative_intensity": 1, "raman_active": false, "kinetic_energy": "F 74%, Ca 24%"}, {"frequency_cm-1": 297, "symmetry": "B3u (∥ a)", "relative_intensity": 0, "raman_active": false, "kinetic_energy": "F 77%, Cr 16%", "motion": "bends CrF₆ groups"}, {"frequency_cm-1": 300, "symmetry": "Au", "relative_intensity": null, "raman_active": false, "kinetic_energy": "F 79%", "motion": "bends CrF₆ groups"}, {"frequency_cm-1": 300, "symmetry": "B3g", "relative_intensity": null, "raman_active": true, "kinetic_energy": "F 93%", "motion": "bends CrF₆ groups"}, {"frequency_cm-1": 302, "symmetry": "B2g", "relative_intensity": null, "raman_active": true, "kinetic_energy": "F 97%", "motion": "bends CrF₆ groups"}, {"frequency_cm-1": 312, "symmetry": "B3u (∥ a)", "relative_intensity": 0, "raman_active": false, "kinetic_energy": "F 85%", "motion": "bends CrF₆ groups"}, {"frequency_cm-1": 315, "symmetry": "Ag", "relative_intensity": null, "raman_active": true, "kinetic_energy": "F 91%", "motion": "bends CrF₆ groups"}, {"frequency_cm-1": 318, "symmetry": "B1u (∥ c)", "relative_intensity": 7, "raman_active": false, "kinetic_energy": "F 61%, Ca 27%", "motion": "bends CrF₆ groups"}, {"frequency_cm-1": 320, "symmetry": "B1g", "relative_intensity": null, "raman_active": true, "kinetic_energy": "F 82%", "motion": "bends CrF₆ groups"}, {"frequency_cm-1": 326, "symmetry": "Ag", "relative_intensity": null, "raman_active": true, "kinetic_energy": "F 67%, Ca 21%"}, {"frequency_cm-1": 329, "symmetry": "B1u (∥ c)", "relative_intensity": 0, "raman_active": false, "kinetic_energy": "F 89%"}, {"frequency_cm-1": 333, "symmetry": "B2g", "relative_intensity": null, "raman_active": true, "kinetic_energy": "F 49%, Ca 44%"}, {"frequency_cm-1": 334, "symmetry": "B3u (∥ a)", "relative_intensity": 45, "raman_active": false, "kinetic_energy": "F 74%, Ca 25%"}, {"frequency_cm-1": 338, "symmetry": "B3u (∥ a)", "relative_intensity": 0, "raman_active": false, "kinetic_energy": "F 70%, Ca 24%", "motion": "bends CrF₆ groups"}, {"frequency_cm-1": 339, "symmetry": "Ag", "relative_intensity": null, "raman_active": true, "kinetic_energy": "F 66%, Ca 28%"}, {"frequency_cm-1": 340, "symmetry": "B2g", "relative_intensity": null, "raman_active": true, "kinetic_energy": "F 85%"}, {"frequency_cm-1": 349, "symmetry": "B1u (∥ c)", "relative_intensity": 16, "raman_active": false, "kinetic_energy": "F 70%, Ca 27%"}, {"frequency_cm-1": 352, "symmetry": "B2g", "relative_intensity": null, "raman_active": true, "kinetic_energy": "F 78%, Cr 16%", "motion": "bends CrF₆ groups"}, {"frequency_cm-1": 358, "symmetry": "B3u (∥ a)", "relative_intensity": 0, "raman_active": false, "kinetic_energy": "F 88%", "motion": "bends CrF₆ groups"}, {"frequency_cm-1": 372, "symmetry": "B1u (∥ c)", "relative_intensity": 5, "raman_active": false, "kinetic_energy": "F 81%, Cr 17%", "motion": "bends CrF₆ groups"}, {"frequency_cm-1": 382, "symmetry": "Ag", "relative_intensity": null, "raman_active": true, "kinetic_energy": "F 83%, Cr 16%", "motion": "bends CrF₆ groups"}, {"frequency_cm-1": 392, "symmetry": "B2g", "relative_intensity": null, "raman_active": true, "kinetic_energy": "F 69%, Ca 27%"}, {"frequency_cm-1": 430, "symmetry": "B1g", "relative_intensity": null, "raman_active": true, "kinetic_energy": "F 98%", "motion": "stretches Cr–F antisymmetrically"}, {"frequency_cm-1": 431, "symmetry": "Au", "relative_intensity": null, "raman_active": false, "kinetic_energy": "F 98%", "motion": "stretches Cr–F antisymmetrically"}, {"frequency_cm-1": 457, "symmetry": "B3g", "relative_intensity": null, "raman_active": true, "kinetic_energy": "F 99%", "motion": "stretches Cr–F antisymmetrically"}, {"frequency_cm-1": 460, "symmetry": "B2u (∥ b)", "relative_intensity": 0, "raman_active": false, "kinetic_energy": "F 99%", "motion": "stretches Cr–F antisymmetrically"}, {"frequency_cm-1": 464, "symmetry": "B2g", "relative_intensity": null, "raman_active": true, "kinetic_energy": "F 96%", "motion": "stretches Cr–F antisymmetrically"}, {"frequency_cm-1": 464, "symmetry": "Ag", "relative_intensity": null, "raman_active": true, "kinetic_energy": "F 92%", "motion": "stretches Cr–F antisymmetrically"}, {"frequency_cm-1": 483, "symmetry": "B3u (∥ a)", "relative_intensity": 0, "raman_active": false, "kinetic_energy": "F 98%", "motion": "stretches Cr–F antisymmetrically"}, {"frequency_cm-1": 491, "symmetry": "B2u (∥ b)", "relative_intensity": 100, "raman_active": false, "kinetic_energy": "F 55%, Cr 44%", "motion": "stretches Cr–F antisymmetrically"}, {"frequency_cm-1": 499, "symmetry": "B1u (∥ c)", "relative_intensity": 21, "raman_active": false, "kinetic_energy": "F 85%", "motion": "stretches Cr–F antisymmetrically"}, {"frequency_cm-1": 500, "symmetry": "B3g", "relative_intensity": null, "raman_active": true, "kinetic_energy": "F 54%, Cr 46%", "motion": "stretches Cr–F antisymmetrically"}, {"frequency_cm-1": 509, "symmetry": "Ag", "relative_intensity": null, "raman_active": true, "kinetic_energy": "F 59%, Cr 40%", "motion": "stretches Cr–F antisymmetrically"}, {"frequency_cm-1": 519, "symmetry": "Au", "relative_intensity": null, "raman_active": false, "kinetic_energy": "F 59%, Cr 40%", "motion": "stretches Cr–F antisymmetrically"}, {"frequency_cm-1": 519, "symmetry": "B1u (∥ c)", "relative_intensity": 39, "raman_active": false, "kinetic_energy": "F 65%, Cr 33%", "motion": "stretches Cr–F antisymmetrically"}, {"frequency_cm-1": 529, "symmetry": "B3u (∥ a)", "relative_intensity": 61, "raman_active": false, "kinetic_energy": "F 67%, Cr 33%", "motion": "stretches Cr–F antisymmetrically"}, {"frequency_cm-1": 537, "symmetry": "B1g", "relative_intensity": null, "raman_active": true, "kinetic_energy": "F 56%, Cr 42%", "motion": "stretches Cr–F antisymmetrically"}, {"frequency_cm-1": 545, "symmetry": "B2g", "relative_intensity": null, "raman_active": true, "kinetic_energy": "F 76%, Cr 24%", "motion": "stretches Cr–F"}, {"frequency_cm-1": 545, "symmetry": "B1u (∥ c)", "relative_intensity": 17, "raman_active": false, "kinetic_energy": "F 75%, Cr 24%", "motion": "stretches Cr–F"}, {"frequency_cm-1": 545, "symmetry": "Ag", "relative_intensity": null, "raman_active": true, "kinetic_energy": "F 76%, Cr 23%", "motion": "stretches Cr–F"}, {"frequency_cm-1": 558, "symmetry": "B2g", "relative_intensity": null, "raman_active": true, "kinetic_energy": "F 66%, Cr 32%", "motion": "stretches Cr–F antisymmetrically"}, {"frequency_cm-1": 563, "symmetry": "B3u (∥ a)", "relative_intensity": 23, "raman_active": false, "kinetic_energy": "F 91%", "motion": "stretches Cr–F"}, {"frequency_cm-1": 573, "symmetry": "B1u (∥ c)", "relative_intensity": 2, "raman_active": false, "kinetic_energy": "F 83%, Cr 17%", "motion": "stretches Cr–F"}, {"frequency_cm-1": 576, "symmetry": "Ag", "relative_intensity": null, "raman_active": true, "kinetic_energy": "F 81%, Cr 19%", "motion": "stretches Cr–F"}, {"frequency_cm-1": 588, "symmetry": "B2g", "relative_intensity": null, "raman_active": true, "kinetic_energy": "F 73%, Cr 26%", "motion": "stretches Cr–F"}, {"frequency_cm-1": 606, "symmetry": "B3u (∥ a)", "relative_intensity": 4, "raman_active": false, "kinetic_energy": "F 59%, Cr 40%", "motion": "stretches Cr–F antisymmetrically"}]}, "ground_state": {"method": "r²SCAN+U", "program": "dft", "energy_above_hull_meV_per_atom": 1, "magnetic_order": "ferromagnetic", "kind_of_order_is_decided_in_this_method": false}, "notes_on_the_results": {"notes": ["The Born charges, as means over directions and each element's atoms, are 2.49 for Sr, 2.43 for Ca, 3.02 for Cr and −1.14 for F. A line's dipole needn't follow from the mean Born charges, since their principal values run from −1.87 to −0.57 for F.", "The remaining notes are on the crystal's structure and ground state.", "The magnetic order is undecided, since the lowest states are too close to rank with confidence."]}, "run_times": {"this_property": ["r²SCAN+U finite-difference Γ-point phonons with their ground state (40 atoms, 24 k-points, spin-polarised): 13 min on 16 vCPUs (Intel Xeon).", "r²SCAN+U single point with Berry-phase polarisation, 37 runs (40 atoms, 36 k-points, spin-polarised): 15 to 93 s each on 16 vCPUs, summing to 26 min.", "HSE06 single point (40 atoms, 4 k-points, spin-polarised): 25 s on 16 vCPUs (AMD EPYC).", "HSE06 DFPT permittivity and Born charges with their ground state (40 atoms, 4 k-points, further k-points of its own for the field's response, spin-polarised): 3.5 min on 32 vCPUs (AMD EPYC).", "Together these used 12 vCPU-hours."]}}